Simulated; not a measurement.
{"formula": "ZrSi", "space_group": "Pnma", "property": "pair of antisites", "of": {"defect": "Si and Zr on each other's sites", "charge": 0}, "method": {"name": "r²SCAN supercell, relaxed in a fixed cell", "program": "dft", "known_error": "It wasn't checked against measurement; in seven tests a larger cell changed it by up to 0.34 eV, and may change it by more where the two atoms aren't neighbours or leave their sites."}, "notes": ["Two nearby atoms of unlike elements, from among Si and Zr, were exchanged in a supercell of 48 atoms that repeats every 9.6 Å, and all atoms were relaxed in the fixed cell."], "structure": {"cell": {"a": 7.006, "b": 3.794, "c": 5.317}, "sites": [["Zr", "4c", 0.1755, 0.25, 0.125], ["Si", "4c", 0.0428, 0.25, 0.637]], "relaxed_in": "r²SCAN", "starting_structure": "a calculated one from the Materials Project"}, "values": {"energy_to_exchange_two_nearby_atoms_eV": 5.68}, "ground_state": {"method": "r²SCAN", "program": "dft", "energy_above_hull_meV_per_atom": 0, "magnetic_order": "none"}, "notes_on_the_results": {"notes": ["The cheapest pair is Si–Zr (2.74 Å), whose exchange takes 5.68 eV.", "The mean distance to the atoms that were nearest to each site goes from 2.67 to 2.95 Å with Zr on Si's site (4 Zr and 3 Si, which end at 2.60 to 3.61 Å) and from 2.79 to 2.86 Å with Si on Zr's site (1 Zr and 6 Si, which end at 2.34 to 3.41 Å). The distances that shorten by 0.4 Å or more, to under 3.6 Å, are 1 Si–Zr from 3.38 to 2.66 Å, 1 Si–Zr from 3.43 to 2.88 Å, 2 Si–Zr from 3.75 to 2.92 Å, 1 Si–Si from 2.75 to 2.34 Å, 1 Si–Zr from 3.79 to 3.16 Å and 1 Si–Zr from 4.37 to 3.56 Å. Besides, 1 Si and 1 Zr move by 1.0 Å.", "A learned potential (PET-OMat) gave DFT its first guesses, and found no other low minimum by pushing the atoms around this pair, leaving aside any in which it goes back. Also relaxed: Si–Zr (2.76 Å), 0.15 eV higher. Further pairs were relaxed only with that potential, which puts Si–Zr (2.88 Å) and Si–Zr (2.93 Å) higher, though it can misrank them."]}, "run_times": {"this_property": ["The learned potential PET-OMat, relaxations of a supercell with an antisite pair (48 atoms, 4 defect positions): 33 s on 16 vCPUs (AMD EPYC).", "r²SCAN relaxation in a fixed cell, 2 runs (48 atoms, 24 k-points): 48 s (6 steps) and 61 s (4 steps) on 16 vCPUs (AMD EPYC).", "r²SCAN relaxation in a fixed cell (48 atoms, 24 k-points, 5 steps): 4 s on one H100 GPU.", "r²SCAN single point, 2 runs (48 atoms, 24 k-points, spin-polarised): 5 s each on one H100 GPU.", "r²SCAN single point, 3 runs: from 8 s (8 atoms, 144 k-points) to 2.4 min (48 atoms, 24 k-points, spin-polarised) on 4 vCPUs (Intel Xeon 6975P-C), summing to 3.6 min.", "r²SCAN single point, 2 runs (48 atoms, 180 k-points): 2.1 to 3.1 min each on 16 vCPUs.", "Together these used 2.3 vCPU-hours and 13 s of an H100.", "Its runs, timed or not, include those on the perfect crystal."]}}